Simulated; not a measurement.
{"material": "amorphous Al₂Zr₂O₇ on GaN", "family": "amorphous insulators on GaN and silicon carbide", "design": {"channel": "GaN", "host": "Zr", "guest": "Al", "share": 0.5, "nitrogen": 0}, "what": "one periodic stack of amorphous Al₂Zr₂O₇ and GaN(0001), with two interfaces", "formula": "Al20Ga120Zr20H18N120O79", "method": "Quenched from the melt with the learned potential PET-MAD, and partly relaxed in r²SCAN with the channel's inner planes held. The barriers use this stack's line-up, HSE06 edges for the channel, and dielectric-dependent PBE0 edges for the vibrating glass. The channel is two mirrored halves, whose backs are capped with hydrogen and face each other across a gap.", "check_against_measurements": {"summary": "Barriers for holes were compared with 18 photoemission values from three groups, mostly of simple oxides on GaN. A change of insulator within one group's values was 0.63 eV off, against 1.03 eV for predicting no change, but among the metal oxides alone it was hardly better than predicting no change. Barriers for electrons failed the same check (1.6 eV off, no better than no change), and oxynitrides, the interface's own dipole and the other properties are unchecked.", "properties": {"barrier for holes": {"bar": "missed, with an error in a change of 0.63 eV, where 0.5 was allowed and predicting no change gives 1.03", "least_change_taken_as_resolved": "0.65 eV"}}, "failed": {"barrier for electrons": "an error in a change of 1.63 eV, against a bar of 0.50 and 1.60 for predicting no change"}}, "known_limit": "Against 12 measured cases on GaN and SiC, ten of this method's conduction edges were within about 0.8 eV, as often high as low. MgO's was about 3 eV too low, and that of an oxide of Al and Ti 1.5 eV too high. So a change in the barrier for electrons between insulators was no better than predicting none.", "caveats": ["By our own rule, a cell is partly crystallised if its cations' strongest Bragg peak is over half a perfect crystal's. Glassy ones have 0.15 to 0.4 of it, and some lie between.", "The hybrid's gaps of these glasses can miss those of real films by about 2 eV either way. Silica's is 9.9 eV against a measured 8.9 (Afanas'ev and Stesmans, 2000), and MgO's barriers on GaN are 2.3 eV for holes and 0.1 for electrons, against a measured 1.2 and 2.8 (Supardan and colleagues, 2019)."], "against_photoemission": "This very pair wasn't compared. In the check's Al₂O₃ on GaN, the insulator's conduction edge over the channel's valence edge is 0.13 eV above the median of 3 series of measurements (whose values span 0.8 eV), and the barrier for holes is within 0.1 eV of the median of 2 series of measurements (whose values span 0.8 eV). In the check's Al₀.₆₄Ti₀.₃₆O₁.₆₈ on GaN, the insulator's conduction edge over the channel's valence edge is 1.55 eV above one group's measured value, and the barrier for holes is 0.66 eV above one group's measured value. In the check's ZrO₂ on GaN, the insulator's conduction edge over the channel's valence edge is 0.32 eV below one group's measured value, and the barrier for holes is 0.75 eV above one group's measured value. This design may miss by another amount.", "quench_ps": 13.8, "partly_crystallised": false, "strongest_bragg_peak_of_the_cations": 0.207, "barriers_ev": {"electrons": 1.927, "holes": 1.252}, "r2scan_gap_at_one_k_point_ev": 2.287, "largest_force_left_ev_angstrom": 0.26, "structure_from_learned_potential": {"lattice_angstrom": [[9.567, 5.524, 0.0], [-9.567, 5.524, 0.0], [0.0, 0.0, 45.037]], "sites_fractional": [["Ga", 0.9996, 0.501, 0.6229], ["Ga", 0.1727, 0.8315, 0.6226], ["Ga", 0.0059, 0.9982, 0.6245], ["Ga", 0.1636, 0.3333, 0.6188], ["Ga", 0.3362, 0.6672, 0.6245], ["Ga", 0.3362, 0.173, 0.6211], ["Ga", 0.4989, 0.5013, 0.6238], ["Ga", 0.6723, 0.8336, 0.6256], ["Ga", 0.5034, 0.001, 0.624], ["Ga", 0.6681, 0.3323, 0.6242], ["Ga", 0.8352, 0.6659, 0.6243], ["Ga", 0.8382, 0.1681, 0.6225], ["N", 0.1698, 0.6648, 0.609], ["N", 0.3376, 0.0039, 0.609], ["N", 0.1655, 0.165, 0.6077], ["N", 0.3342, 0.5019, 0.6082], ["N", 0.5052, 0.834, 0.6101], ["N", 0.5048, 0.338, 0.6092], ["N", 0.6684, 0.6665, 0.61], ["N", 0.838, 0.999, 0.6104], ["N", 0.6696, 0.1673, 0.609], ["N", 0.8323, 0.5, 0.6091], ["N", 0.0035, 0.8304, 0.6094], ["N", 0.9976, 0.335, 0.607], ["Ga", 0.1673, 0.666, 0.5656], ["Ga", 0.3343, 0.0004, 0.5655], ["Ga", 0.1659, 0.1654, 0.5647], ["Ga", 0.3343, 0.5013, 0.5651], ["Ga", 0.5011, 0.8334, 0.5663], ["Ga", 0.5014, 0.3347, 0.5655], ["Ga", 0.6671, 0.6668, 0.5662], ["Ga", 0.8338, 0.9994, 0.5662], ["Ga", 0.6669, 0.1669, 0.5657], ["Ga", 0.833, 0.5, 0.5658], ["Ga", 0.0002, 0.8326, 0.5658], ["Ga", 0.9988, 0.3336, 0.5645], ["N", 0.0, 0.5, 0.5511], ["N", 0.1667, 0.8333, 0.5511], ["N", 0.0, 0.0, 0.5511], ["N", 0.1667, 0.3333, 0.5511], ["N", 0.3333, 0.6667, 0.5511], ["N", 0.3333, 0.1667, 0.5511], ["N", 0.5, 0.5, 0.5511], ["N", 0.6667, 0.8333, 0.5511], ["N", 0.5, 0.0, 0.5511], ["N", 0.6667, 0.3333, 0.5511], ["N", 0.8333, 0.6667, 0.5511], ["N", 0.8333, 0.1667, 0.5511], ["Ga", 0.0, 0.5, 0.5076], ["Ga", 0.1667, 0.8333, 0.5076], ["Ga", 0.0, 0.0, 0.5076], ["Ga", 0.1667, 0.3333, 0.5076], ["Ga", 0.3333, 0.6667, 0.5076], ["Ga", 0.3333, 0.1667, 0.5076], ["Ga", 0.5, 0.5, 0.5076], ["Ga", 0.6667, 0.8333, 0.5076], ["Ga", 0.5, 0.0, 0.5076], ["Ga", 0.6667, 0.3333, 0.5076], ["Ga", 0.8333, 0.6667, 0.5076], ["Ga", 0.8333, 0.1667, 0.5076], ["N", 0.1667, 0.6667, 0.4934], ["N", 0.3333, 1.0, 0.4934], ["N", 0.1667, 0.1667, 0.4934], ["N", 0.3333, 0.5, 0.4934], ["N", 0.5, 0.8333, 0.4934], ["N", 0.5, 0.3333, 0.4934], ["N", 0.6667, 0.6667, 0.4934], ["N", 0.8333, 1.0, 0.4934], ["N", 0.6667, 0.1667, 0.4934], ["N", 0.8333, 0.5, 0.4934], ["N", 0.0, 0.8333, 0.4934], ["N", 1.0, 0.3333, 0.4934], ["Ga", 0.1667, 0.6667, 0.45], ["Ga", 0.3333, 1.0, 0.45], ["Ga", 0.1667, 0.1667, 0.45], ["Ga", 0.3333, 0.5, 0.45], ["Ga", 0.5, 0.8333, 0.45], ["Ga", 0.5, 0.3333, 0.45], ["Ga", 0.6667, 0.6667, 0.45], ["Ga", 0.8333, 1.0, 0.45], ["Ga", 0.6667, 0.1667, 0.45], ["Ga", 0.8333, 0.5, 0.45], ["Ga", 0.0, 0.8333, 0.45], ["Ga", 1.0, 0.3333, 0.45], ["N", 0.0, 0.5, 0.4358], ["N", 0.1667, 0.8333, 0.4358], ["N", 0.0, 0.0, 0.4358], ["N", 0.1667, 0.3333, 0.4358], ["N", 0.3333, 0.6667, 0.4358], ["N", 0.3333, 0.1667, 0.4358], ["N", 0.5, 0.5, 0.4358], ["N", 0.6667, 0.8333, 0.4358], ["N", 0.5, 0.0, 0.4358], ["N", 0.6667, 0.3333, 0.4358], ["N", 0.8333, 0.6667, 0.4358], ["N", 0.8333, 0.1667, 0.4358], ["Ga", 0.0, 0.5, 0.3923], ["Ga", 0.1667, 0.8333, 0.3923], ["Ga", 0.0, 0.0, 0.3923], ["Ga", 0.1667, 0.3333, 0.3923], ["Ga", 0.3333, 0.6667, 0.3923], ["Ga", 0.3333, 0.1667, 0.3923], ["Ga", 0.5, 0.5, 0.3923], ["Ga", 0.6667, 0.8333, 0.3923], ["Ga", 0.5, 0.0, 0.3923], ["Ga", 0.6667, 0.3333, 0.3923], ["Ga", 0.8333, 0.6667, 0.3923], ["Ga", 0.8333, 0.1667, 0.3923], ["N", 0.1667, 0.6667, 0.3781], ["N", 0.3333, 1.0, 0.3781], ["N", 0.1667, 0.1667, 0.3781], ["N", 0.3333, 0.5, 0.3781], ["N", 0.5, 0.8333, 0.3781], ["N", 0.5, 0.3333, 0.3781], ["N", 0.6667, 0.6667, 0.3781], ["N", 0.8333, 1.0, 0.3781], ["N", 0.6667, 0.1667, 0.3781], ["N", 0.8333, 0.5, 0.3781], ["N", 0.0, 0.8333, 0.3781], ["N", 1.0, 0.3333, 0.3781], ["H", 0.3333, 1.0, 0.3555], ["H", 0.1667, 0.1667, 0.3555], ["H", 0.3333, 0.5, 0.3555], ["H", 0.5, 0.8333, 0.3555], ["H", 0.6667, 0.6667, 0.3555], ["H", 0.6667, 0.1667, 0.3555], ["H", 0.8333, 0.5, 0.3555], ["H", 0.0, 0.8333, 0.3555], ["H", 1.0, 0.3333, 0.3555], ["Ga", 0.9984, 0.4974, 0.0027], ["Ga", 0.1656, 0.8327, 0.0027], ["Ga", 0.9964, 0.004, 0.9973], ["Ga", 0.1736, 0.3362, 0.9972], ["Ga", 0.339, 0.6718, 0.9998], ["Ga", 0.3324, 0.1621, 0.0004], ["Ga", 0.5025, 0.5027, 0.9989], ["Ga", 0.6645, 0.8351, 0.0029], ["Ga", 0.4989, 0.0008, 0.002], ["Ga", 0.6671, 0.3365, 0.9982], ["Ga", 0.8324, 0.6656, 0.9979], ["Ga", 0.8332, 0.1682, 0.0014], ["N", 0.1684, 0.6649, 0.0147], ["N", 0.3315, 0.9988, 0.0161], ["N", 0.1653, 0.1669, 0.0125], ["N", 0.3353, 0.5013, 0.0134], ["N", 0.4984, 0.835, 0.0164], ["N", 0.499, 0.3333, 0.0127], ["N", 0.6681, 0.6672, 0.0136], ["N", 0.8359, 0.0032, 0.0149], ["N", 0.6666, 0.1704, 0.0141], ["N", 0.8311, 0.5006, 0.015], ["N", 0.9967, 0.8372, 0.0127], ["N", 0.0057, 0.3325, 0.0137], ["Ga", 0.1677, 0.6664, 0.0579], ["Ga", 0.3333, 0.0001, 0.0586], ["Ga", 0.1659, 0.1666, 0.0567], ["Ga", 0.3335, 0.4999, 0.057], ["Ga", 0.4992, 0.8332, 0.0586], ["Ga", 0.5003, 0.3335, 0.0569], ["Ga", 0.6671, 0.6661, 0.0573], ["Ga", 0.8347, 0.0007, 0.0579], ["Ga", 0.6667, 0.1677, 0.0576], ["Ga", 0.8323, 0.5001, 0.0577], ["Ga", 0.9986, 0.834, 0.0569], ["Ga", 0.0017, 0.3331, 0.0575], ["N", 0.0, 0.5, 0.0719], ["N", 0.1667, 0.8333, 0.0719], ["N", 0.0, 0.0, 0.0719], ["N", 0.1667, 0.3333, 0.0719], ["N", 0.3333, 0.6667, 0.0719], ["N", 0.3333, 0.1667, 0.0719], ["N", 0.5, 0.5, 0.0719], ["N", 0.6667, 0.8333, 0.0719], ["N", 0.5, 0.0, 0.0719], ["N", 0.6667, 0.3333, 0.0719], ["N", 0.8333, 0.6667, 0.0719], ["N", 0.8333, 0.1667, 0.0719], ["Ga", 0.0, 0.5, 0.1153], ["Ga", 0.1667, 0.8333, 0.1153], ["Ga", 0.0, 0.0, 0.1153], ["Ga", 0.1667, 0.3333, 0.1153], ["Ga", 0.3333, 0.6667, 0.1153], ["Ga", 0.3333, 0.1667, 0.1153], ["Ga", 0.5, 0.5, 0.1153], ["Ga", 0.6667, 0.8333, 0.1153], ["Ga", 0.5, 0.0, 0.1153], ["Ga", 0.6667, 0.3333, 0.1153], ["Ga", 0.8333, 0.6667, 0.1153], ["Ga", 0.8333, 0.1667, 0.1153], ["N", 0.1667, 0.6667, 0.1295], ["N", 0.3333, 1.0, 0.1295], ["N", 0.1667, 0.1667, 0.1295], ["N", 0.3333, 0.5, 0.1295], ["N", 0.5, 0.8333, 0.1295], ["N", 0.5, 0.3333, 0.1295], ["N", 0.6667, 0.6667, 0.1295], ["N", 0.8333, 1.0, 0.1295], ["N", 0.6667, 0.1667, 0.1295], ["N", 0.8333, 0.5, 0.1295], ["N", 0.0, 0.8333, 0.1295], ["N", 1.0, 0.3333, 0.1295], ["Ga", 0.1667, 0.6667, 0.173], ["Ga", 0.3333, 1.0, 0.173], ["Ga", 0.1667, 0.1667, 0.173], ["Ga", 0.3333, 0.5, 0.173], ["Ga", 0.5, 0.8333, 0.173], ["Ga", 0.5, 0.3333, 0.173], ["Ga", 0.6667, 0.6667, 0.173], ["Ga", 0.8333, 1.0, 0.173], ["Ga", 0.6667, 0.1667, 0.173], ["Ga", 0.8333, 0.5, 0.173], ["Ga", 0.0, 0.8333, 0.173], ["Ga", 1.0, 0.3333, 0.173], ["N", 0.0, 0.5, 0.1872], ["N", 0.1667, 0.8333, 0.1872], ["N", 0.0, 0.0, 0.1872], ["N", 0.1667, 0.3333, 0.1872], ["N", 0.3333, 0.6667, 0.1872], ["N", 0.3333, 0.1667, 0.1872], ["N", 0.5, 0.5, 0.1872], ["N", 0.6667, 0.8333, 0.1872], ["N", 0.5, 0.0, 0.1872], ["N", 0.6667, 0.3333, 0.1872], ["N", 0.8333, 0.6667, 0.1872], ["N", 0.8333, 0.1667, 0.1872], ["Ga", 0.0, 0.5, 0.2307], ["Ga", 0.1667, 0.8333, 0.2307], ["Ga", 0.0, 0.0, 0.2307], ["Ga", 0.1667, 0.3333, 0.2307], ["Ga", 0.3333, 0.6667, 0.2307], ["Ga", 0.3333, 0.1667, 0.2307], ["Ga", 0.5, 0.5, 0.2307], ["Ga", 0.6667, 0.8333, 0.2307], ["Ga", 0.5, 0.0, 0.2307], ["Ga", 0.6667, 0.3333, 0.2307], ["Ga", 0.8333, 0.6667, 0.2307], ["Ga", 0.8333, 0.1667, 0.2307], ["N", 0.1667, 0.6667, 0.2449], ["N", 0.3333, 1.0, 0.2449], ["N", 0.1667, 0.1667, 0.2449], ["N", 0.3333, 0.5, 0.2449], ["N", 0.5, 0.8333, 0.2449], ["N", 0.5, 0.3333, 0.2449], ["N", 0.6667, 0.6667, 0.2449], ["N", 0.8333, 1.0, 0.2449], ["N", 0.6667, 0.1667, 0.2449], ["N", 0.8333, 0.5, 0.2449], ["N", 0.0, 0.8333, 0.2449], ["N", 1.0, 0.3333, 0.2449], ["H", 0.3333, 1.0, 0.2675], ["H", 0.1667, 0.1667, 0.2675], ["H", 0.3333, 0.5, 0.2675], ["H", 0.5, 0.8333, 0.2675], ["H", 0.6667, 0.6667, 0.2675], ["H", 0.6667, 0.1667, 0.2675], ["H", 0.8333, 0.5, 0.2675], ["H", 0.0, 0.8333, 0.2675], ["H", 1.0, 0.3333, 0.2675], ["Al", 0.0926, 0.7144, 0.8356], ["O", 0.1358, 0.8761, 0.8195], ["Zr", 0.7432, 0.4466, 0.8227], ["Zr", 0.519, 0.6816, 0.6931], ["O", 0.1775, 0.1697, 0.8872], ["O", 0.0248, 0.9707, 0.665], ["Al", 0.9969, 0.3459, 0.6802], ["Al", 0.1512, 0.2362, 0.8001], ["Al", 0.5845, 0.2822, 0.7512], ["O", 0.2175, 0.8438, 0.6628], ["O", 0.3828, 0.6778, 0.9595], ["O", 0.98, 0.0409, 0.9537], ["O", 0.8559, 0.1849, 0.664], ["O", 0.9963, 0.0818, 0.7878], ["O", 0.6853, 0.7219, 0.7216], ["O", 0.435, 0.9578, 0.8244], ["Zr", 0.3261, 0.0484, 0.8083], ["O", 0.4364, 0.6861, 0.8046], ["O", 0.9432, 0.0117, 0.7292], ["O", 0.6829, 0.3481, 0.9564], ["O", 0.318, 0.9323, 0.7146], ["O", 0.8363, 0.6581, 0.6662], ["O", 0.4637, 0.5022, 0.6645], ["O", 0.8647, 0.217, 0.7658], ["O", 0.851, 0.3393, 0.9072], ["O", 0.4383, 0.7857, 0.7165], ["Zr", 0.8035, 0.72, 0.8697], ["O", 0.8967, 0.3891, 0.8158], ["Al", 0.3619, 0.5222, 0.9421], ["O", 0.9841, 0.4874, 0.6636], ["O", 0.1384, 0.3305, 0.6591], ["Zr", 0.8728, 0.8264, 0.6959], ["O", 0.6248, 0.637, 0.8979], ["Zr", 0.2528, 0.689, 0.8911], ["O", 0.7765, 0.8234, 0.777], ["Zr", 0.6348, 0.4825, 0.9247], ["Al", 0.7983, 0.0155, 0.9426], ["O", 0.1191, 0.3785, 0.7101], ["Al", 0.1282, 0.5099, 0.733], ["O", 0.3047, 0.1126, 0.9607], ["Zr", 0.13, 0.9601, 0.872], ["O", 0.5766, 0.3273, 0.8447], ["O", 0.9465, 0.8396, 0.8966], ["Al", 0.283, 0.6665, 0.787], ["O", 0.8305, 0.1797, 0.9597], ["Al", 0.4886, 0.632, 0.8743], ["O", 0.1408, 0.3597, 0.8199], ["O", 0.3612, 0.846, 0.9187], ["O", 0.2227, 0.2761, 0.7636], ["Al", 0.2995, 0.7809, 0.6906], ["O", 0.4599, 0.337, 0.9055], ["O", 0.8778, 0.6562, 0.7232], ["Al", 0.0045, 0.657, 0.9472], ["Al", 0.8309, 0.3299, 0.9444], ["Al", 0.0646, 0.4495, 0.831], ["O", 0.6421, 0.434, 0.7285], ["Al", 0.1189, 0.1009, 0.7456], ["O", 0.4012, 0.4907, 0.7183], ["Zr", 0.3876, 0.2858, 0.8623], ["O", 0.9733, 0.4881, 0.9622], ["O", 0.2315, 0.1684, 0.7139], ["O", 0.9112, 0.6183, 0.8455], ["O", 0.1578, 0.6241, 0.8152], ["O", 0.9412, 0.8961, 0.843], ["Al", 0.3058, 0.9489, 0.942], ["Zr", 0.4831, 0.9588, 0.7443], ["Zr", 0.1814, 0.1485, 0.9314], ["O", 0.5714, 0.1599, 0.7249], ["O", 0.351, 0.5633, 0.9046], ["Zr", 0.6831, 0.1453, 0.6899], ["O", 0.5257, 0.0145, 0.6646], ["Zr", 0.8027, 0.0217, 0.7582], ["O", 0.2239, 0.3492, 0.9553], ["O", 0.7888, 0.5379, 0.8941], ["O", 0.2588, 0.5416, 0.7604], ["Zr", 0.9636, 0.8869, 0.7985], ["O", 0.0694, 0.5099, 0.8671], ["O", 0.6044, 0.9503, 0.7805], ["O", 0.6722, 0.3259, 0.6659], ["O", 0.5104, 0.5132, 0.957], ["O", 0.1554, 0.8088, 0.9619], ["O", 0.0672, 0.8821, 0.7133], ["O", 0.1794, 0.799, 0.8684], ["O", 0.8569, 0.3412, 0.7074], ["Zr", 0.2852, 0.3407, 0.6873], ["O", 0.1462, 0.9769, 0.7679], ["Zr", 0.5421, 0.867, 0.8258], ["O", 0.6808, 0.0097, 0.7225], ["Al", 0.5184, 0.872, 0.9401], ["O", 0.7007, 0.5938, 0.8109], ["O", 0.2669, 0.1968, 0.8189], ["Zr", 0.8071, 0.4837, 0.6933], ["O", 0.3333, 0.0841, 0.8564], ["O", 0.8452, 0.6505, 0.9571], ["O", 0.2118, 0.9901, 0.9152], ["O", 0.0123, 0.5226, 0.7579], ["O", 0.9356, 0.7078, 0.7769], ["Al", 0.8831, 0.3741, 0.7759], ["Al", 0.5365, 0.5938, 0.8147], ["O", 0.4409, 0.4898, 0.8472], ["Zr", 0.2242, 0.0106, 0.6861], ["O", 0.667, 0.9617, 0.9156], ["Al", 0.3521, 0.4517, 0.7556], ["O", 0.0606, 0.6312, 0.9135], ["O", 0.4661, 0.9796, 0.9621], ["O", 0.3232, 0.1951, 0.6618], ["O", 0.2901, 0.8125, 0.7687], ["O", 0.723, 0.3836, 0.7778], ["O", 0.4583, 0.1428, 0.7738], ["O", 0.6358, 0.7459, 0.8446], ["O", 0.6908, 0.8155, 0.6672], ["O", 0.6644, 0.8792, 0.9645], ["Al", 0.931, 0.4999, 0.8902], ["O", 0.5066, 0.519, 0.7764], ["Zr", 0.0951, 0.7662, 0.745], ["Zr", 0.7281, 0.6219, 0.7576], ["O", 0.3556, 0.6864, 0.6658], ["O", 0.4199, 0.7455, 0.8631], ["O", 0.1532, 0.66, 0.7135]]}, "structure_after_r2scan": {"lattice_angstrom": [[9.567, 5.524, 0.0], [-9.567, 5.524, 0.0], [0.0, 0.0, 45.037]], "sites_fractional": [["Ga", 0.0025, 0.4986, 0.6205], ["Ga", 0.1713, 0.8298, 0.6223], ["Ga", 0.004, 0.9963, 0.6246], ["Ga", 0.1646, 0.3308, 0.6188], ["Ga", 0.3346, 0.6663, 0.6242], ["Ga", 0.3355, 0.1699, 0.622], ["Ga", 0.497, 0.4993, 0.6243], ["Ga", 0.6699, 0.8303, 0.6256], ["Ga", 0.5046, 0.0017, 0.624], ["Ga", 0.6699, 0.333, 0.6244], ["Ga", 0.836, 0.6665, 0.6225], ["Ga", 0.836, 0.1651, 0.6225], ["N", 0.1703, 0.665, 0.6081], ["N", 0.3374, 0.0022, 0.6092], ["N", 0.1658, 0.1626, 0.6079], ["N", 0.3334, 0.5007, 0.6082], ["N", 0.5043, 0.8332, 0.6102], ["N", 0.5042, 0.3361, 0.6098], ["N", 0.6664, 0.6639, 0.6097], ["N", 0.8359, 0.9963, 0.6104], ["N", 0.6703, 0.1683, 0.6088], ["N", 0.8343, 0.4992, 0.6086], ["N", 0.0043, 0.8314, 0.6087], ["N", 0.998, 0.3308, 0.6067], ["Ga", 0.1678, 0.6667, 0.565], ["Ga", 0.3344, 0.0005, 0.5657], ["Ga", 0.166, 0.165, 0.5649], ["Ga", 0.3341, 0.5013, 0.5652], ["Ga", 0.5011, 0.8335, 0.5664], ["Ga", 0.5012, 0.3344, 0.5659], ["Ga", 0.6663, 0.6664, 0.566], ["Ga", 0.8336, 0.999, 0.5662], ["Ga", 0.6671, 0.1672, 0.5657], ["Ga", 0.8327, 0.4997, 0.5654], ["Ga", 0.0007, 0.8332, 0.5655], ["Ga", 0.999, 0.3328, 0.5642], ["N", 0.0, 0.5, 0.5511], ["N", 0.1667, 0.8333, 0.5511], ["N", 0.0, 0.0, 0.5511], ["N", 0.1667, 0.3333, 0.5511], ["N", 0.3333, 0.6667, 0.5511], ["N", 0.3333, 0.1667, 0.5511], ["N", 0.5, 0.5, 0.5511], ["N", 0.6667, 0.8333, 0.5511], ["N", 0.5, 0.0, 0.5511], ["N", 0.6667, 0.3333, 0.5511], ["N", 0.8333, 0.6667, 0.5511], ["N", 0.8333, 0.1667, 0.5511], ["Ga", 0.0, 0.5, 0.5076], ["Ga", 0.1667, 0.8333, 0.5076], ["Ga", 0.0, 0.0, 0.5076], ["Ga", 0.1667, 0.3333, 0.5076], ["Ga", 0.3333, 0.6667, 0.5076], ["Ga", 0.3333, 0.1667, 0.5076], ["Ga", 0.5, 0.5, 0.5076], ["Ga", 0.6667, 0.8333, 0.5076], ["Ga", 0.5, 0.0, 0.5076], ["Ga", 0.6667, 0.3333, 0.5076], ["Ga", 0.8333, 0.6667, 0.5076], ["Ga", 0.8333, 0.1667, 0.5076], ["N", 0.1667, 0.6667, 0.4934], ["N", 0.3333, 1.0, 0.4934], ["N", 0.1667, 0.1667, 0.4934], ["N", 0.3333, 0.5, 0.4934], ["N", 0.5, 0.8333, 0.4934], ["N", 0.5, 0.3333, 0.4934], ["N", 0.6667, 0.6667, 0.4934], ["N", 0.8333, 1.0, 0.4934], ["N", 0.6667, 0.1667, 0.4934], ["N", 0.8333, 0.5, 0.4934], ["N", 0.0, 0.8333, 0.4934], ["N", 1.0, 0.3333, 0.4934], ["Ga", 0.1667, 0.6667, 0.45], ["Ga", 0.3333, 1.0, 0.45], ["Ga", 0.1667, 0.1667, 0.45], ["Ga", 0.3333, 0.5, 0.45], ["Ga", 0.5, 0.8333, 0.45], ["Ga", 0.5, 0.3333, 0.45], ["Ga", 0.6667, 0.6667, 0.45], ["Ga", 0.8333, 1.0, 0.45], ["Ga", 0.6667, 0.1667, 0.45], ["Ga", 0.8333, 0.5, 0.45], ["Ga", 0.0, 0.8333, 0.45], ["Ga", 1.0, 0.3333, 0.45], ["N", 0.0, 0.5, 0.4358], ["N", 0.1667, 0.8333, 0.4358], ["N", 0.0, 0.0, 0.4358], ["N", 0.1667, 0.3333, 0.4358], ["N", 0.3333, 0.6667, 0.4358], ["N", 0.3333, 0.1667, 0.4358], ["N", 0.5, 0.5, 0.4358], ["N", 0.6667, 0.8333, 0.4358], ["N", 0.5, 0.0, 0.4358], ["N", 0.6667, 0.3333, 0.4358], ["N", 0.8333, 0.6667, 0.4358], ["N", 0.8333, 0.1667, 0.4358], ["Ga", 0.0, 0.5, 0.3923], ["Ga", 0.1667, 0.8333, 0.3923], ["Ga", 0.0, 0.0, 0.3923], ["Ga", 0.1667, 0.3333, 0.3923], ["Ga", 0.3333, 0.6667, 0.3923], ["Ga", 0.3333, 0.1667, 0.3923], ["Ga", 0.5, 0.5, 0.3923], ["Ga", 0.6667, 0.8333, 0.3923], ["Ga", 0.5, 0.0, 0.3923], ["Ga", 0.6667, 0.3333, 0.3923], ["Ga", 0.8333, 0.6667, 0.3923], ["Ga", 0.8333, 0.1667, 0.3923], ["N", 0.1667, 0.6667, 0.3781], ["N", 0.3333, 1.0, 0.3781], ["N", 0.1667, 0.1667, 0.3781], ["N", 0.3333, 0.5, 0.3781], ["N", 0.5, 0.8333, 0.3781], ["N", 0.5, 0.3333, 0.3781], ["N", 0.6667, 0.6667, 0.3781], ["N", 0.8333, 1.0, 0.3781], ["N", 0.6667, 0.1667, 0.3781], ["N", 0.8333, 0.5, 0.3781], ["N", 0.0, 0.8333, 0.3781], ["N", 1.0, 0.3333, 0.3781], ["H", 0.3333, 1.0, 0.3555], ["H", 0.1667, 0.1667, 0.3555], ["H", 0.3333, 0.5, 0.3555], ["H", 0.5, 0.8333, 0.3555], ["H", 0.6667, 0.6667, 0.3555], ["H", 0.6667, 0.1667, 0.3555], ["H", 0.8333, 0.5, 0.3555], ["H", 0.0, 0.8333, 0.3555], ["H", 1.0, 0.3333, 0.3555], ["Ga", 0.997, 0.4974, 0.0019], ["Ga", 0.163, 0.8321, 0.0026], ["Ga", 0.9954, 0.0057, 0.9956], ["Ga", 0.172, 0.3355, 0.9976], ["Ga", 0.3385, 0.673, 1.0], ["Ga", 0.3313, 0.1618, 0.0007], ["Ga", 0.5013, 0.5034, 0.9995], ["Ga", 0.6646, 0.8366, 0.0028], ["Ga", 0.498, 0.0009, 0.0021], ["Ga", 0.6661, 0.3367, 0.9981], ["Ga", 0.831, 0.6665, 0.9981], ["Ga", 0.8321, 0.1685, 0.0008], ["N", 0.1668, 0.6645, 0.0144], ["N", 0.3301, 0.9979, 0.016], ["N", 0.1647, 0.1669, 0.0125], ["N", 0.3343, 0.502, 0.0135], ["N", 0.4982, 0.8356, 0.0164], ["N", 0.4986, 0.3339, 0.0127], ["N", 0.6669, 0.6681, 0.0137], ["N", 0.8356, 0.0046, 0.0147], ["N", 0.6659, 0.171, 0.0139], ["N", 0.8303, 0.5004, 0.0148], ["N", 0.9958, 0.8383, 0.0127], ["N", 0.0044, 0.333, 0.0134], ["Ga", 0.1673, 0.6662, 0.0578], ["Ga", 0.333, 0.9998, 0.0585], ["Ga", 0.1652, 0.1662, 0.0565], ["Ga", 0.3331, 0.5, 0.0571], ["Ga", 0.4993, 0.8334, 0.0586], ["Ga", 0.5004, 0.3335, 0.057], ["Ga", 0.6671, 0.6665, 0.0574], ["Ga", 0.8349, 0.0011, 0.0576], ["Ga", 0.6667, 0.1678, 0.0574], ["Ga", 0.8322, 0.5001, 0.0576], ["Ga", 0.9983, 0.8346, 0.0567], ["Ga", 0.0014, 0.3332, 0.0573], ["N", 0.0, 0.5, 0.0719], ["N", 0.1667, 0.8333, 0.0719], ["N", 0.0, 0.0, 0.0719], ["N", 0.1667, 0.3333, 0.0719], ["N", 0.3333, 0.6667, 0.0719], ["N", 0.3333, 0.1667, 0.0719], ["N", 0.5, 0.5, 0.0719], ["N", 0.6667, 0.8333, 0.0719], ["N", 0.5, 0.0, 0.0719], ["N", 0.6667, 0.3333, 0.0719], ["N", 0.8333, 0.6667, 0.0719], ["N", 0.8333, 0.1667, 0.0719], ["Ga", 0.0, 0.5, 0.1153], ["Ga", 0.1667, 0.8333, 0.1153], ["Ga", 0.0, 0.0, 0.1153], ["Ga", 0.1667, 0.3333, 0.1153], ["Ga", 0.3333, 0.6667, 0.1153], ["Ga", 0.3333, 0.1667, 0.1153], ["Ga", 0.5, 0.5, 0.1153], ["Ga", 0.6667, 0.8333, 0.1153], ["Ga", 0.5, 0.0, 0.1153], ["Ga", 0.6667, 0.3333, 0.1153], ["Ga", 0.8333, 0.6667, 0.1153], ["Ga", 0.8333, 0.1667, 0.1153], ["N", 0.1667, 0.6667, 0.1295], ["N", 0.3333, 1.0, 0.1295], ["N", 0.1667, 0.1667, 0.1295], ["N", 0.3333, 0.5, 0.1295], ["N", 0.5, 0.8333, 0.1295], ["N", 0.5, 0.3333, 0.1295], ["N", 0.6667, 0.6667, 0.1295], ["N", 0.8333, 1.0, 0.1295], ["N", 0.6667, 0.1667, 0.1295], ["N", 0.8333, 0.5, 0.1295], ["N", 0.0, 0.8333, 0.1295], ["N", 1.0, 0.3333, 0.1295], ["Ga", 0.1667, 0.6667, 0.173], ["Ga", 0.3333, 1.0, 0.173], ["Ga", 0.1667, 0.1667, 0.173], ["Ga", 0.3333, 0.5, 0.173], ["Ga", 0.5, 0.8333, 0.173], ["Ga", 0.5, 0.3333, 0.173], ["Ga", 0.6667, 0.6667, 0.173], ["Ga", 0.8333, 1.0, 0.173], ["Ga", 0.6667, 0.1667, 0.173], ["Ga", 0.8333, 0.5, 0.173], ["Ga", 0.0, 0.8333, 0.173], ["Ga", 1.0, 0.3333, 0.173], ["N", 0.0, 0.5, 0.1872], ["N", 0.1667, 0.8333, 0.1872], ["N", 0.0, 0.0, 0.1872], ["N", 0.1667, 0.3333, 0.1872], ["N", 0.3333, 0.6667, 0.1872], ["N", 0.3333, 0.1667, 0.1872], ["N", 0.5, 0.5, 0.1872], ["N", 0.6667, 0.8333, 0.1872], ["N", 0.5, 0.0, 0.1872], ["N", 0.6667, 0.3333, 0.1872], ["N", 0.8333, 0.6667, 0.1872], ["N", 0.8333, 0.1667, 0.1872], ["Ga", 0.0, 0.5, 0.2307], ["Ga", 0.1667, 0.8333, 0.2307], ["Ga", 0.0, 0.0, 0.2307], ["Ga", 0.1667, 0.3333, 0.2307], ["Ga", 0.3333, 0.6667, 0.2307], ["Ga", 0.3333, 0.1667, 0.2307], ["Ga", 0.5, 0.5, 0.2307], ["Ga", 0.6667, 0.8333, 0.2307], ["Ga", 0.5, 0.0, 0.2307], ["Ga", 0.6667, 0.3333, 0.2307], ["Ga", 0.8333, 0.6667, 0.2307], ["Ga", 0.8333, 0.1667, 0.2307], ["N", 0.1667, 0.6667, 0.2449], ["N", 0.3333, 1.0, 0.2449], ["N", 0.1667, 0.1667, 0.2449], ["N", 0.3333, 0.5, 0.2449], ["N", 0.5, 0.8333, 0.2449], ["N", 0.5, 0.3333, 0.2449], ["N", 0.6667, 0.6667, 0.2449], ["N", 0.8333, 1.0, 0.2449], ["N", 0.6667, 0.1667, 0.2449], ["N", 0.8333, 0.5, 0.2449], ["N", 0.0, 0.8333, 0.2449], ["N", 1.0, 0.3333, 0.2449], ["H", 0.3333, 1.0, 0.2675], ["H", 0.1667, 0.1667, 0.2675], ["H", 0.3333, 0.5, 0.2675], ["H", 0.5, 0.8333, 0.2675], ["H", 0.6667, 0.6667, 0.2675], ["H", 0.6667, 0.1667, 0.2675], ["H", 0.8333, 0.5, 0.2675], ["H", 0.0, 0.8333, 0.2675], ["H", 1.0, 0.3333, 0.2675], ["Al", 0.0747, 0.6918, 0.8362], ["O", 0.1057, 0.8285, 0.8122], ["Zr", 0.7194, 0.4183, 0.8256], ["Zr", 0.504, 0.675, 0.6932], ["O", 0.1614, 0.1559, 0.886], ["O", 0.0142, 0.9637, 0.6651], ["Al", 0.9998, 0.3345, 0.6795], ["Al", 0.1389, 0.2233, 0.7997], ["Al", 0.5609, 0.2602, 0.7554], ["O", 0.2048, 0.8332, 0.6627], ["O", 0.3815, 0.6812, 0.9595], ["O", 0.9787, 0.0445, 0.954], ["O", 0.8526, 0.1805, 0.6637], ["O", 0.9871, 0.0672, 0.7868], ["O", 0.6714, 0.7192, 0.7218], ["O", 0.4089, 0.9351, 0.8236], ["Zr", 0.292, 0.0121, 0.8065], ["O", 0.4197, 0.68, 0.8054], ["O", 0.925, 0.9926, 0.7291], ["O", 0.6759, 0.3456, 0.9557], ["O", 0.31, 0.9241, 0.7131], ["O", 0.8459, 0.662, 0.6636], ["O", 0.4548, 0.4957, 0.6647], ["O", 0.86, 0.2046, 0.7659], ["O", 0.8468, 0.3412, 0.9059], ["O", 0.4184, 0.7714, 0.7168], ["Zr", 0.7805, 0.6996, 0.8707], ["O", 0.8845, 0.3709, 0.8185], ["Al", 0.3572, 0.525, 0.9427], ["O", 0.0015, 0.4845, 0.6613], ["O", 0.1378, 0.3186, 0.6591], ["Zr", 0.8588, 0.815, 0.6957], ["O", 0.5992, 0.6158, 0.898], ["Zr", 0.2421, 0.6858, 0.8919], ["O", 0.7505, 0.8152, 0.7806], ["Zr", 0.6121, 0.4644, 0.9255], ["Al", 0.8002, 0.0163, 0.9426], ["O", 0.1162, 0.3702, 0.7102], ["Al", 0.1006, 0.4887, 0.7339], ["O", 0.3098, 0.1148, 0.9609], ["Zr", 0.107, 0.9418, 0.877], ["O", 0.5515, 0.3043, 0.8482], ["O", 0.9189, 0.8209, 0.8983], ["Al", 0.2665, 0.656, 0.7872], ["O", 0.8252, 0.1804, 0.9592], ["Al", 0.4664, 0.6169, 0.8747], ["O", 0.1201, 0.3311, 0.8231], ["O", 0.3587, 0.8474, 0.9184], ["O", 0.2057, 0.2682, 0.763], ["Al", 0.2792, 0.7648, 0.6915], ["O", 0.4168, 0.3149, 0.9091], ["O", 0.8436, 0.6262, 0.7203], ["Al", 0.9959, 0.6566, 0.9471], ["Al", 0.8268, 0.3297, 0.9431], ["Al", 0.0543, 0.4325, 0.8333], ["O", 0.5876, 0.4141, 0.74], ["Al", 0.0987, 0.0887, 0.7465], ["O", 0.3914, 0.4869, 0.7187], ["Zr", 0.3551, 0.2623, 0.859], ["O", 0.9685, 0.4876, 0.9612], ["O", 0.211, 0.1519, 0.7144], ["O", 0.895, 0.589, 0.8496], ["O", 0.1411, 0.6019, 0.8155], ["O", 0.9309, 0.8689, 0.8431], ["Al", 0.3036, 0.9471, 0.9429], ["Zr", 0.4684, 0.9525, 0.7441], ["Zr", 0.2161, 0.1771, 0.9297], ["O", 0.5684, 0.1612, 0.7259], ["O", 0.3339, 0.5565, 0.9053], ["Zr", 0.6831, 0.1509, 0.6913], ["O", 0.5353, 0.0266, 0.664], ["Zr", 0.7835, 0.0053, 0.7585], ["O", 0.2227, 0.3523, 0.9557], ["O", 0.764, 0.5226, 0.8954], ["O", 0.2366, 0.5285, 0.7606], ["Zr", 0.9396, 0.8668, 0.7985], ["O", 0.0673, 0.5073, 0.8682], ["O", 0.5885, 0.9442, 0.7803], ["O", 0.691, 0.3413, 0.666], ["O", 0.5046, 0.5125, 0.9574], ["O", 0.1512, 0.8061, 0.9617], ["O", 0.0483, 0.8556, 0.7127], ["O", 0.1653, 0.7919, 0.867], ["O", 0.8688, 0.3423, 0.7066], ["Zr", 0.281, 0.331, 0.6886], ["O", 0.1244, 0.9583, 0.7665], ["Zr", 0.5282, 0.8584, 0.8259], ["O", 0.6665, 0.0014, 0.7224], ["Al", 0.5191, 0.8744, 0.9399], ["O", 0.6792, 0.5666, 0.8144], ["O", 0.2663, 0.1912, 0.815], ["Zr", 0.8539, 0.5025, 0.6879], ["O", 0.2915, 0.0573, 0.853], ["O", 0.838, 0.6483, 0.9576], ["O", 0.2108, 0.9907, 0.916], ["O", 0.9872, 0.5053, 0.7593], ["O", 0.8978, 0.6901, 0.7738], ["Al", 0.8665, 0.3532, 0.7788], ["Al", 0.5219, 0.584, 0.8164], ["O", 0.4169, 0.4739, 0.8476], ["Zr", 0.208, 0.9977, 0.6868], ["O", 0.6676, 0.9632, 0.9155], ["Al", 0.3368, 0.4452, 0.756], ["O", 0.0452, 0.6362, 0.9122], ["O", 0.4646, 0.9786, 0.9621], ["O", 0.3178, 0.1842, 0.6629], ["O", 0.2689, 0.7971, 0.7678], ["O", 0.6972, 0.3376, 0.7827], ["O", 0.4306, 0.1041, 0.7725], ["O", 0.6175, 0.7297, 0.8452], ["O", 0.6801, 0.8042, 0.6669], ["O", 0.6633, 0.8791, 0.9643], ["Al", 0.9192, 0.5018, 0.8884], ["O", 0.486, 0.5215, 0.7785], ["Zr", 0.0695, 0.747, 0.7472], ["Zr", 0.6931, 0.6055, 0.7561], ["O", 0.3451, 0.6818, 0.6655], ["O", 0.4042, 0.7353, 0.8634], ["O", 0.1234, 0.6398, 0.713]]}, "definitions": "The barrier for holes is the channel's valence edge less the insulator's, and that for electrons is the insulator's conduction edge less the channel's. By our own rule, the glass's valence edge passes over one filled level for every 20 anions, which in oxides usually puts it 0.2 to 0.7 eV under the highest, and with nitrogen can put it further. Its conduction edge passes over up to as many empty levels that are spread over fewer than ten atoms.", "run_times": ["r²SCAN and HSE06 on the channel's crystal (4 atoms): 11 s on 16 vCPUs (Intel Xeon).", "melt, quench and vibrations of the glass with PET-MAD, 6 runs (110 atoms): 1,083 to 4,447 s each on 4 vCPUs (AMD EPYC, Intel Xeon).", "r²SCAN relaxation of the glass in the DFT code, 6 runs (110 atoms): 102 to 348 s each on 16 vCPUs (AMD EPYC, Intel Xeon).", "levels of the glass in the DFT code, once with HSE06 and twice with dielectric-dependent PBE0, 6 runs (110 atoms): 188 to 1,112 s each on 16 vCPUs (AMD EPYC, Intel Xeon).", "melt and quench of the insulator on the channel with PET-MAD, 10 runs (287 atoms): 659 to 1,828 s each on 16 vCPUs (AMD EPYC, Intel Xeon).", "r²SCAN relaxation of the stack in the DFT code, 10 runs (377 atoms): 297 to 1,353 s each on 16 vCPUs (AMD EPYC, Intel Xeon)."]}